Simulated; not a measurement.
{"formula": "Cs3Bi2Br9", "space_group": "P-3m1", "property": "relaxed structure and ground state", "method": {"name": "AM05", "program": "VASP 6.6.1", "in_general": "The crystal is relaxed with density functional theory in VASP, a plane-wave PAW code, using AM05, a GGA functional, with spin. DFT starts from a learned potential's guess (PET-MAD or PET-OMat) where that lies near the starting structure, and from the starting structure too where the guess goes far. A few collinear magnetic orders are tried wherever a moment survives, and the relaxation keeps the starting symmetry unless such an order lowers it. All this is at 0 K, for perfectly ordered crystals, without zero-point energy, spin–orbit coupling, a Hubbard U or long-range dispersion forces. VASP gives the energies, forces and stresses, and our own optimiser moves the atoms and the cell, with the stress corrected for the finite cutoff.", "caveats": ["Spin–orbit coupling, which is left out, may narrow this gap. In our tests on 266 insulators with bismuth, pooled over methods from PBE and r²SCAN to hybrids and G₀W₀, it took 0.45 eV off the gap in the median, and up to 1.7."]}, "structure": {"cell": {"a": 8.15, "c": 10.028}, "sites": [["Cs", "1a", 0, 0, 0], ["Cs", "2d", "1/3", "2/3", 0.3416], ["Bi", "2d", "1/3", "2/3", 0.8166], ["Br", "3e", 0.5, 0, 0], ["Br", "6i", 0.171, 0.829, 0.6676]], "relaxed_in": "AM05", "starting_structure": "a measured one from the Crystallography Open Database", "before_relaxation": {"space_group": "P-3m1", "cell": {"a": 7.972, "c": 9.867}, "sites": [["Cs", "1a", 0, 0, 0], ["Cs", "2d", "1/3", "2/3", 0.3331], ["Bi", "2d", "1/3", "2/3", 0.8082], ["Br", "3e", 0.5, 0, 0], ["Br", "6i", 0.1676, 0.8324, 0.6606]]}}, "values": {"volume_Å3_per_atom": 41.21, "density_g_per_cm3": 4.42, "formation_energy_eV_per_atom": -1.24, "band_gap_eV": 2.6, "least_direct_gap_eV": 2.6, "magnetic_order": "none"}, "measured": ["Measured at an unlisted temperature: a = 7.972 Å and c = 9.867 Å (Lazarini, Acta Crystallographica B 33, 2961, 1977; COD 2106376). The relaxed volume is 6.2% larger. In the measured cell, the relaxed fractional coordinates put every atom within 0.09 Å of its measured place."], "notes_on_the_results": {"notes": ["Relaxed Cs₃Bi₂Br₉: space group P-3m1, 14 atoms in the primitive cell, 41.21 Å³ per atom, 4.42 g/cm³", "Neighbours: Cs1 has 12 Br (6 at 4.08 and 6 at 4.12 Å) [CsBr₁₂ cuboctahedron]. Cs2 has 12 Br (3 at 3.99, 6 at 4.08 and 3 at 4.16 Å) [CsBr₁₂ cuboctahedron]. Bi has 6 Br (3 at 2.74 and 3 at 2.99 Å) [BiBr₆ octahedron, angles 86 to 93°]. Br1 has 2 Bi at 2.99 Å (180° apart) and 4 Cs (2 at 4.08 and 2 at 4.16 Å). Br2 has 1 Bi at 2.74 Å and 4 Cs (1 at 3.99, 2 at 4.08 and 1 at 4.12 Å).", "Formation energy: −1.240 eV per atom, from bcc Cs (space group Im-3m), rhombohedral Bi (space group R-3m) and solid Br₂ (space group Cmce).", "Magnetism: no moments survive from a start with parallel spins.", "Band gap (AM05): 2.60 eV, direct, at Γ. Spin–orbit coupling, which is left out, may narrow this gap. In our tests on 266 insulators with bismuth, pooled over methods from PBE and r²SCAN to hybrids and G₀W₀, it took 0.45 eV off the gap in the median, and up to 1.7."]}, "run_times": {"this_calculation": ["VASP, AM05 single point (14 atoms, 18 k-points, spin-polarised, light settings): 90 s on 16 vCPUs (AMD EPYC).", "The learned potential PET-OMat, finite-difference Hessian to precondition DFT's relaxation, 2 runs (14 atoms): 8 to 11 s each on 4 vCPUs.", "VASP, AM05 relaxation, 2 runs (14 atoms): 2.8 min (18 k-points, 4 steps) and 6.4 min (36 k-points, 3 steps) on 16 vCPUs.", "VASP, AM05 single point with band energies (14 atoms, 18 k-points, bands at 39 k-points): 5.4 min on 16 vCPUs (AMD EPYC).", "Together these used 4.3 vCPU-hours."]}}